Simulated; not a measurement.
{"formula": "CaCr2(P2O7)2", "space_group": "P1", "property": "magnetic ground state among collinear orders", "method": {"name": "r²SCAN+U (U = 1 eV on Cr)", "program": "dft", "known_error": "On oxides and halides with a U in our tests, it told rightly whether a magnet has a net moment or is an antiferromagnet in 158 of 184, missed measured ordered moments by 0.3 μB on average, and gave an order to 10 of 11 that really have none. Its competing phases and elements may have used any of our builds. Put on one zero, their energies agreed within 0.13 meV per atom in nine of ten, but about one magnetic run in fifty ended in another state."}, "notes": ["The moments are spins alone, and a site's is that within a sphere whose radius is about 0.4 of its atom's shortest bond.", "A label such as Cr1 counts that element's sites, in the structure's order.", "In our tests on oxides, the gap in r²SCAN with a U missed measured ones by 0.5 eV on average, and was about as often too wide as too narrow."], "caution": "Some of these results are doubtful; see the notes after them.", "values": {"magnetic_order": "antiferromagnetic", "kind_of_order_is_decided_in_this_method": true, "net_moment_μB_per_formula_unit": 0.0, "site_moments_μB": {"Cr1": [2.42, -2.42], "Cr2": [2.43, -2.43]}, "list_of_orders": [{"order": "the ground state's order (spins opposed in none of the Cr1–Cr2 pairs at 3.20 Å, none at 4.98 Å, none at 5.24 Å and all at 5.28 Å)", "energy_meV_per_magnetic_atom": -1.0}, {"order": "spins opposed in none of the Cr1–Cr2 pairs at 3.20 Å, all at 4.98 Å, none at 5.24 Å and all at 5.28 Å", "energy_meV_per_magnetic_atom": -0.7}, {"order": "parallel spins", "energy_meV_per_magnetic_atom": 0}, {"order": "spins opposed in none of the Cr1–Cr2 pairs at 3.20 Å, none at 4.98 Å, all at 5.24 Å and all at 5.28 Å", "energy_meV_per_magnetic_atom": 0.1}, {"order": "spins opposed in all of the Cr1–Cr2 pairs at 3.20 Å, none at 4.98 Å, all at 5.24 Å and all at 5.28 Å", "energy_meV_per_magnetic_atom": 1.3}]}, "structure": {"cell": {"a": 6.924, "b": 6.311, "c": 6.276, "alpha": 82.14, "beta": 86.53, "gamma": 65.06}, "sites": [["Ca", "1a", 0.1058, -0.0685, 0.0736], ["Cr", "1a", 0.4111, 0.2113, 0.2358], ["Cr", "1a", 0.9873, 0.3667, 0.5239], ["P", "1a", 0.4342, 0.0797, 0.7537], ["P", "1a", 0.5484, 0.6293, 0.2782], ["P", "1a", 0.8425, 0.9439, 0.4922], ["P", "1a", 0.9493, 0.4965, 1.0077], ["O", "1a", -0.0252, 0.6882, 0.4615], ["O", "1a", 0.0169, 0.6866, 0.9353], ["O", "1a", 0.0776, 0.3265, 0.2088], ["O", "1a", 0.3139, 0.2405, 0.5475], ["O", "1a", 0.3566, 0.8961, 0.8263], ["O", "1a", 0.4139, 0.893, 0.2785], ["O", "1a", 0.3924, 0.5334, 0.2212], ["O", "1a", 0.4377, 0.2273, 0.9243], ["O", "1a", 0.6754, 0.9542, 0.6757], ["O", "1a", 0.68, 0.5034, 0.477], ["O", "1a", 0.7095, 0.6041, 0.0812], ["O", "1a", 0.7202, 0.0776, 0.2824], ["O", "1a", 0.9636, 0.3343, 0.842], ["O", "1a", 0.9883, 0.0525, 0.5456]], "relaxed_in": "r²SCAN+U (U = 1 eV on Cr)", "starting_structure": "a calculated one from the Materials Project"}, "ground_state": {"method": "r²SCAN+U", "program": "dft", "energy_above_hull_meV_per_atom": 19}, "notes_on_the_results": {"notes": ["By their coarse meshes of k-points, the list's energies can be several meV off.", "The crystal's relaxation moved far from the starting structure.", "Spins are parallel out to 5.24 Å, and opposed in all of the Cr1–Cr2 pairs at 5.28 Å and in none at 6.07 Å. The spins form (0 1 −2) layers 1.1 to 1.5 Å apart, two up and two down.", "This is the lowest state found from 22 collinear starts. The list's distances and energies, per Cr, are from rougher runs with fewer k-points, on the structure relaxed from parallel spins. With the full k-points, and relaxed only where that promised a gain, this state lies 1.0 meV per Cr below parallel spins. Relaxing this order promised next to no gain, so its structure is the one to which the parallel start relaxed. The list leaves out further states, from +0.4 up."]}}